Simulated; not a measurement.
{"formula": "Ba3Ga3Si", "space_group": "Imm2", "property": "surface energy and work function", "of": {"face": "(1 0 1)", "terminations": ["Ba, with Si at 0.50 Å beneath it as cut", "Ga, with Ba at 0.55 Å, Ga at 1.09 Å, Ba at 1.90 Å and Ga at 2.41 Å beneath it as cut"]}, "method": {"name": "r²SCAN on a slab", "program": "dft", "known_error": "In our r²SCAN tests on four faces of Fe and Ni, work functions were 0.25 to 1.0 eV too low, and Fe's mean surface energy matched measurement; other magnets' are untested."}, "notes": ["The slab was started in the crystal's magnetic order, and no other was tried at the face.", "The surface stress is rough: in our test on one face of a metal, it went from 0.8 to 1.9 N/m with the mesh and the thickness.", "The cut breaks 13.3 Ba–Ba (4.22 to 4.38 Å), 13.3 Ba–Ga (3.49 to 3.96 Å), 3.8 Ba–Si (3.53 Å), 1.9 Ga–Ga (2.56 Å) and 1.9 Ga–Si (2.58 Å) bonds per nm², for the two new faces together.", "The slab's two sides differ, so its energy and stress are their means, and any pair of numbers is in the order of the terminations.", "The slab is bare and stoichiometric. A learned potential (PET-OMat) chose its cut and starting positions, from which r²SCAN relaxed it, with its middle held. A reconstruction may have been missed, and no other thickness was tried."], "caution": "The crystal's structure or ground state is in some doubt; see the notes after the results.", "values": {"mean_surface_energy_J_per_m2": 0.71, "work_function_eV": [2.44, 3.26], "mean_tensile_surface_stress_averaged_over_directions_N_per_m": 0.2, "outer_atoms_move_out_from_slab_middle_A": [{"Ba": 0.27}, {"Ga": -0.1}]}, "structure": {"cell": {"a": 4.354, "b": 5.026, "c": 20.439}, "sites": [["Ba", "2a", 0, 0, 0], ["Ba", "2a", 0, 0, 0.3603], ["Ba", "2b", 0, 0.5, 0.6768], ["Ga", "2a", 0, 0, 0.5511], ["Ga", "2a", 0, 0, 0.8061], ["Ga", "2b", 0, 0.5, 0.2403], ["Si", "2b", 0, 0.5, 0.1185]], "relaxed_in": "r²SCAN", "starting_structure": "a calculated one from the Alexandria database", "slab": {"atoms": 21, "thickness_A": 12.8, "surface_cell": {"a": 5.03, "b": 10.75, "gamma": 103.5}}}, "ground_state": {"method": "r²SCAN", "program": "dft", "energy_above_hull_meV_per_atom": 28, "magnetic_order": "ferromagnetic", "kind_of_order_is_decided_in_this_method": false}, "notes_on_the_results": {"notes": ["Another cut of this face gives 0.7 J/m², as the mean of its two sides.", "The remaining notes are on the crystal's structure and ground state.", "The magnetic order is undecided, since no order with opposed spins was tried. DFT often gives a metal weak moments that the real one lacks, so this one's may not be real."]}, "run_times": {"this_property": ["The learned potential PET-OMat, first guess at the structure, which DFT may not use (7 atoms): 9 s on 4 vCPUs (AMD EPYC).", "The learned potential PET-OMat, screening and relaxations of candidate slabs, 3 runs (at most 96 atoms): from 53 s (1 face) to 2.9 min (13 faces) on 16 vCPUs (AMD EPYC), summing to 4.7 min.", "r²SCAN relaxation in a fixed cell, 5 runs (spin-polarised, cell with vacuum): from 70 s (14 atoms, 72 k-points, 4 steps) to 16 min (42 atoms, 16 k-points, 5 steps) on 16 vCPUs (Intel Xeon), summing to 43 min.", "r²SCAN single point, 9 runs (spin-polarised): from 2.0 min (14 atoms, 143 k-points, cell with vacuum) to 28 min (42 atoms, 36 k-points, cell with vacuum) on 16 vCPUs (Intel Xeon), summing to 65 min.", "Together these used 30 vCPU-hours.", "These runs were for 5 cuts of its faces together."]}}